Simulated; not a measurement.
{"formula": "BaSi6N8", "space_group": "Imm2", "property": "point defect", "of": {"defect": "N vacancy", "site": ["N", "4c", 0.2154, 0, 0.5445]}, "method": {"name": "DD-RSH-CAM supercell at one k-point, with the atoms held where r²SCAN left them after a search in PBEsol, and corrected for its size", "program": "VASP 6.6.1, with our DFT code for the band gap and the permittivities, and pydefect 0.10.1 for the correction", "known_error": "Seven anion vacancies' levels were 0.2 eV from measured ones on average."}, "notes": ["The remaining notes are on the crystal's structure and ground state.", "The gap in r²SCAN is typically 20 to 30% too narrow, by our tests."], "caution": "Some of these results are doubtful; see the notes after them.", "values": {"host_band_gap_eV": 5.4, "stable_charges": [2, 1, 0, -1, -2, -3], "transition_levels": [{"charges": "+2/+1", "above_valence_band_eV": 0.66, "below_conduction_band_eV": 4.74}, {"charges": "+1/0", "above_valence_band_eV": 3.95, "below_conduction_band_eV": 1.45}, {"charges": "0/-1", "above_valence_band_eV": 4.34, "below_conduction_band_eV": 1.06}, {"charges": "-1/-2", "above_valence_band_eV": 4.87, "below_conduction_band_eV": 0.53}, {"charges": "-2/-3", "above_valence_band_eV": 5.2, "below_conduction_band_eV": 0.19}]}, "structure": {"cell": {"a": 7.938, "b": 9.356, "c": 4.841}, "sites": [["Ba", "2a", 0, 0, 0], ["Si", "4d", 0, 0.3715, 0.4835], ["Si", "8e", 0.2011, 0.3392, 0.9884], ["N", "4c", 0.2154, 0, 0.5445], ["N", "4d", 0, 0.3176, 0.1386], ["N", "8e", 0.1794, 0.2982, 0.6371]], "relaxed_in": "r²SCAN", "starting_structure": "a calculated one from the Materials Project"}, "ground_state": {"method": "r²SCAN", "program": "our DFT code", "energy_above_hull_meV_per_atom": 0, "magnetic_order": "none"}, "notes_on_the_results": {"notes": ["Charges from +3 to −3 were calculated, in a supercell of 90 atoms whose images lie 9.7 Å apart. There, at one mean-value k-point, away from Γ, VASP relaxed 22 defect structures with PBEsol, and then, with r²SCAN, the best at each charge that the defect held. A relaxation stops, often at its first step in the second functional, once it is predicted to gain under 4 meV more in the first or 8 meV in the second, and that gain is counted. One that runs out of steps may have up to 50 meV left. The size correction (after Kumagai and Oba) uses a static permittivity of 10.2 to 11.1 by axis. Of three sites it is on the one that is lowest at a charge of +1, by 1.31 and 1.55 eV in PBEsol. Its other charges were started only there, and on another site its levels may differ.", "VASP then ran DD-RSH-CAM on six of the defect's structures and on the perfect cell, with the atoms held. Those are the states that were stable in r²SCAN or might become so, and the hybrid hasn't tested any other charge. The valence-band top is the perfect cell's highest level, moved by r²SCAN's step from its k-point to the true top, and the gap of 5.4 eV is DD-RSH-CAM's by our DFT code. DD-RSH-CAM's share of exact exchange falls from 100% at short range to 23% at long range, which is the inverse of the crystal's electronic permittivity, and is half way between at 0.3 Å.", "As the Fermi level rises through the gap, the defect's charge goes from +2 to +1, then 0, then −1, then −2, then −3. (+2/+1) lies 0.66 eV above the valence-band top and 4.74 eV below the conduction-band bottom. (+1/0) lies 3.95 eV above the valence-band top and 1.45 eV below the conduction-band bottom. (0/−1) lies 4.34 eV above the valence-band top and 1.06 eV below the conduction-band bottom. (−1/−2) lies 4.87 eV above the valence-band top and 0.53 eV below the conduction-band bottom. (−2/−3) lies 5.20 eV above the valence-band top and 0.19 eV below the conduction-band bottom.", "Counting from the valence-band top, the study from r²SCAN's energies, in HSE06's gap of 4.5 eV, has (+2/+1) at 0.15 eV; (+1/0) at 3.34 eV; (0/−1) at 3.75 eV; (−1/−2) at 4.24 eV. That puts (+2/+1) 4.37 eV, (+1/0) 1.17 eV, (0/−1) 0.77 eV and (−1/−2) 0.28 eV below HSE06's conduction-band bottom.", "At a charge of +1, its 2 nearest Si (at first 1.67 Å away) move about 0.05 Å inwards. At a charge of 0, with one unpaired electron and 40% of the atoms' spin on two Si, one Ba and two N, its 2 nearest Si (at first 1.67 Å away) move about 0.15 Å inwards. At a charge of +2, with one unpaired electron and 88% of the atoms' spin on two Si and six N, its 2 nearest Si (at first 1.67 Å away) move about 0.2 Å outwards. At a charge of −1, its 2 nearest Si (at first 1.67 Å away) move about 0.2 Å inwards. At a charge of −2, with one unpaired electron and 63% of the atoms' spin on two N, two Ba and two Si, its 2 nearest Si (at first 1.67 Å away) move about 0.25 Å inwards.", "That near the conduction-band bottom, and at so high a charge, (−2/−3) may not lie in the gap at all, given the error of the correction for the cell's size.", "In the study in r²SCAN, the last electron at a charge of −2 and −3 is bound hardly more deeply, if at all, than one that traps itself in the perfect crystal, which gains perhaps 0.38 eV with its self-interaction avoided. So it may belong or pass to the host, and those charges may not be stable."]}, "run_times": {"this_property": ["Our DFT code, r²SCAN DFPT permittivity and Born charges with their ground state (15 atoms, 45 k-points, further k-points of its own for the field's response): 8 s on 16 vCPUs (AMD EPYC).", "Our DFT code, RPA@r²SCAN dielectric matrix at one q-point with its ground state (15 atoms, 3 k-points, 750 empty bands, 150 eV screening cutoff): 14 s on 16 vCPUs (AMD EPYC).", "Our DFT code, DD-RSH-CAM single point (15 atoms, 32 k-points): 24 s on 16 vCPUs (AMD EPYC).", "Our DFT code, DD-RSH-CAM's screened stand-in single point with band energies (15 atoms, 32 k-points, bands at 2 k-points): 42 s on 16 vCPUs (AMD EPYC).", "Our DFT code, r²SCAN single point (15 atoms, 45 k-points): 5 s on 4 vCPUs (AMD EPYC).", "Our DFT code, HSE06 single point with band energies (15 atoms, 32 k-points, bands at 2 k-points): 37 s on 16 vCPUs (AMD EPYC).", "Our DFT code, r²SCAN single point with band energies (15 atoms, 135 k-points, bands at 4 k-points): 9 s on 4 vCPUs (AMD EPYC).", "Our DFT code, r²SCAN DFPT Γ-point phonons, permittivity and Born charges with their ground state (15 atoms, 45 k-points, further k-points of its own for the field's response): 22 s on 16 vCPUs (AMD EPYC).", "pydefect, finite-size charge corrections, 29 runs: 2 to 4 s each on 4 vCPUs (AMD EPYC), summing to 78 s.", "Its runs, timed or not, include those on the perfect crystal, and the semilocal search for the defect's structures."]}}